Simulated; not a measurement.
{"formula": "PrAlO3", "space_group": "R-3c", "property": "the elastic constants, and the bulk, shear and Young's moduli, in HSE06", "method": {"name": "small strains in HSE06, starting from the crystal as relaxed in HSE06", "program": "dft", "run_in": "HSE06", "as_run": ["The DFT code strained the relaxed crystal in HSE06. Its stresses are corrected for a coarse k-mesh by runs of r²SCAN."], "in_general": "The crystal is relaxed in HSE06, with D3 dispersion if its ground state is in HSE06+D3 or has layers, chains or molecules, and strained slightly along each independent direction, in its magnetic order. Each cell's atoms are relaxed on a coarse k-mesh, and r²SCAN's change of stress on a fine one corrects for that, except in magnetic, correlated or nearly gapless insulators. The moduli are Hill's means at 0 K. The DFT code relaxes the crystal and each strained cell's atoms, and gives the stresses. Our own scripts combine them and fit the constants.", "caveats": ["Our PAW files hold the 4f electrons of Pr in the core, as those of a trivalent ion, so its 4f moments and levels are left out unless a method treats that shell by name."]}, "notes": ["The DFT code strained the relaxed crystal in HSE06. Its stresses are corrected for a coarse k-mesh by runs of r²SCAN."], "structure": {"cell": {"a": 5.346, "c": 12.962}, "sites": [["Pr", "6a", 0, 0, 0.25], ["Al", "6b", 0, 0, 0], ["O", "18e", 0.4559, 0, 0.25]], "relaxed_in": "HSE06", "starting_structure": "a calculated one from the Materials Project"}, "values": {"bulk_modulus_in_HSE06_in_GPa": 204, "shear_modulus_in_HSE06_in_GPa": 125, "Young's_modulus_in_HSE06_in_GPa": 311}, "notes_on_the_results": {"notes": ["Elastic constants in GPa (atoms relaxed under strains of about 1%, x along a and y in the plane of a and b): C₁₁ = 371, C₁₂ = 136, C₁₃ = 98.4, C₃₃ = 427, C₄₄ = 127, C₁₄ = 35.1.", "A polycrystal, by Hill's mean: bulk modulus 204 GPa, shear modulus 125 GPa, Young's modulus 311 GPa, Poisson's ratio 0.25.", "Held at the hybrid's lattice and not its own, and with its atoms relaxed, r²SCAN gives a bulk modulus of 210 GPa and a shear modulus of 127 GPa."]}, "run_times": {"this_calculation": ["r²SCAN relaxation in a fixed cell for the elastic constants (10 atoms, 6×6×6 k-mesh, 4 steps): 10 s on 4 vCPUs (AMD EPYC).", "r²SCAN relaxation in a fixed cell for the elastic constants, 4 runs (10 atoms, 6×6×6 k-mesh): from 11 s (5 steps) to 48 s (6 steps) on 16 vCPUs (AMD EPYC), summing to 84 s.", "HSE06 relaxation in a fixed cell for the elastic constants, 4 runs (10 atoms, 3×3×3 k-mesh, 3 steps): 20 to 32 s each on 16 vCPUs, summing to 1.7 min.", "r²SCAN single point for the elastic constants, 8 runs (10 atoms): from 2 s (3×3×3 k-mesh) to 11 s (6×6×6 k-mesh) on 4 vCPUs (AMD EPYC), summing to 42 s.", "Together these used 53 vCPU-minutes."]}}